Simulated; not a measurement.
{"formula": "Pd7GaP2Te2", "space_group": "I4/mmm", "property": "optical response and colour of a metal", "method": {"name": "r²SCAN", "program": "dft", "known_error": "In our tests on 21 metals, its reflectance near 633 nm missed the measured one by 4 percentage points in the median, but by 19 to 28 in copper, TiN and AuAl₂, and in an earlier test by 38 in VN."}, "notes": ["The spectrum is that of independent particles, without local fields or spin–orbit coupling. The free electrons' damping isn't calculated, but taken as 0.1 eV. The transitions between bands are smeared by 0.1 eV, and their lifetimes, which would smooth peaks and dips, are left out.", "A reflectance is a flat surface's at normal incidence, and the colour is that of its mirror reflection in daylight. They and ε are means over polarisations. The film is free-standing and has that mean ε, and the sunlight is AM1.5G. The sphere is far smaller than the wavelength, and a value for a range is a mean over photon energy.", "The lowest plasmon is taken as the first energy at which ε₁ rises through zero with an ε₂ under 2, or under 5 if that zero is sharp. The strongest peak of energy loss can lie far higher. Over 8 eV ε₁ often grazes zero, so the plasmon can be many eV wide, and another zero could have counted. Its energy hasn't been tested against measurement."], "structure": {"cell": {"a": 3.908, "c": 28.366}, "sites": [["Pd", "2a", 0, 0, 0], ["Pd", "4e", 0, 0, 0.1971], ["Pd", "8g", 0, 0.5, 0.0704], ["Ga", "2b", 0, 0, 0.5], ["P", "4e", 0, 0, 0.1156], ["Te", "4e", 0, 0, 0.2932]], "relaxed_in": "r²SCAN", "starting_structure": "a calculated one from the Alexandria database"}, "values": {"unscreened_plasma_energy_of_free_electrons_eV": 4.85, "least_unscreened_plasma_energy_over_polarisations_eV": 1.64, "polarisation_of_plasmon_and_onset": "across c", "lowest_plasmon_eV": 16.37, "interband_onset_eV": null, "reflectance_percent": {"450 nm": 65, "550 nm": 70, "633 nm": 69, "650 nm": 69}, "permittivity_at_633_nm": {"ε1": -13, "ε2": 28}, "interband_ε2": {"0.5 eV": 25, "0.75 eV": 29, "1 eV": 38, "1.25 eV": 44, "1.5 eV": 45, "2 eV": 26, "3 eV": 8.9, "5 eV": 4.8}, "plasmonic_quality_−ε1/ε2_at_633_nm": 0.48, "colour_CIELAB": {"L*": 87, "a*": -2, "b*": 4, "C*": 5}, "sunlight_absorbed_by_an_opaque_piece_percent": 33, "daylight_through_a_10_nm_film_percent": 20, "width_of_hyperbolic_range_eV": 0.37, "absorption_of_a_small_sphere_in_water_um2_per_um3": {"400 to 700 nm": 16, "700 to 1350 nm": 3.0}, "mean_interband_ε2_from_800_to_2500_nm": 37}, "ground_state": {"method": "r²SCAN", "program": "dft", "energy_above_hull_meV_per_atom": 48, "magnetic_order": "none"}, "notes_on_the_results": {"notes": ["The free electrons' plasma energy is 4.85 eV (5.8 across c and 1.6 along c). The plasmon is given for light polarised across c, where the crystal conducts best. That polarisation's ε₁ first rises through zero at 6.58 eV, but with an ε₂ of 3.1 that is too damped to count as a plasmon. With such a loss a zero counts only if its width is under a fifth of its energy, and this one's width is 3.29 eV. The lowest zero that is sharp, or has little loss, is the plasmon at 16.37 eV.", "Up to 8 eV, the mean ε₂ of the transitions between bands has a local peak of 43 at 1.4 eV. For light polarised across c, the ε₂ of the transitions between bands is already over 1 at 0.3 eV, the lowest energy that is looked at, so no onset is given. A clear window, in which it stays under 1 just above the plasmon, is looked for only where the plasmon lies under 5 eV.", "At 633 nm, depending on the polarisation, it reflects 70% across c and 67% along c, a contrast of 4 points by the unrounded values.", "The absorption of a small sphere of it in water has no strong, clear peak between 0.5 and 5 eV, but rises to 87 μm² per μm³ by 5 eV. The sphere's plasmon needs ε₁ near −3.5 and a small ε₂.", "From 0.3 eV, the lowest energy that is looked at, to 0.67 eV the crystal is hyperbolic: ε₁ is negative for one polarisation and positive for another, and in both larger in size than ε₂. The loss matters least at 0.44 eV, where ε is −143 + 74i across c and 36 + 14i along c. Its upper end is set by the negative ε₁, and just beyond it ε is −37 + 37i across c."]}, "run_times": {"this_property": ["r²SCAN single point with independent-particle optics (12 atoms, 256 k-points, 128-point k-mesh for the optics, 193 bands, k·p interpolation between the k-points): 82 s on 4 vCPUs (AMD EPYC)."]}}